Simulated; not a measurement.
{"formula": "RuCuZn2", "space_group": "Fm-3m", "property": "Mössbauer parameters", "of": {"nucleus": "99Ru"}, "method": {"name": "r²SCAN", "program": "dft", "known_error": "In our tests its isomer shifts missed 11 measured ones by 0.06 mm/s on average, of a range of 1.9."}, "notes": ["The parameters are for atoms at rest. Velocities are for the γ ray of 89.4 keV.", "The isomer shift is against Ru metal, from the density at the nucleus by a straight line that is fitted to the measured shifts of 11 sites. Four of those are complex ions, which we calculated in salts of our own choice."], "structure": {"cell": {"a": 5.904}, "sites": [["Ru", "4a", 0, 0, 0], ["Cu", "4b", 0.5, 0.5, 0.5], ["Zn", "8c", 0.25, 0.25, 0.25]], "relaxed_in": "r²SCAN", "starting_structure": "a calculated one from the Alexandria database"}, "values": {"sites": {"Ru": {"isomer_shift_mm_per_s": -0.65, "quadrupole_coupling_mm_per_s": 0}}}, "ground_state": {"method": "r²SCAN", "program": "dft", "energy_above_hull_meV_per_atom": 85, "magnetic_order": "none"}, "notes_on_the_results": {"notes": ["By Löwdin's projections, Ru's d orbitals hold 8.14 electrons. These counts move charge from anions to cations, so they compare only between sites with like neighbours, and to about 0.03 electron.", "The remaining notes are on the crystal's structure and ground state.", "The crystal lies 85 meV per atom above another structure of this formula, one from Alexandria in space group P4/mmm."]}, "run_times": {"this_property": ["r²SCAN single point with electric field gradients, 2 runs (4 atoms): 19 s (20×20×20 k-mesh) and 43 s (27×27×27 k-mesh) on 4 vCPUs (Intel Xeon).", "r²SCAN single point (4 atoms, 16×16×16 k-mesh): 14 s on 4 vCPUs (Intel Xeon).", "Together these used 5.1 vCPU-minutes."]}}